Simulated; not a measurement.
{"formula": "La2NiIr4Si3", "space_group": "P-4m2", "property": "magnetic moments under pressure", "method": {"name": "r²SCAN, from cells of slightly less and more volume with the shape and atoms relaxed, at 0 K", "program": "dft", "known_error": "In our tests of r²SCAN on three strongly magnetic metals, the net moment's fall with pressure was within 12% of the measured one in two of them, but three times too small in YFe₂, and in 29 crystals whose d ln m/d ln V was 1 or more, another meta-GGA found no magnetic order in half, and typically differed by a factor of two in the rest."}, "notes": ["The values leave out spin–orbit coupling.", "The remaining notes are on the crystal's structure and ground state.", "r²SCAN can give a metal moments that are too large, or that the real one lacks, and can choose the wrong order."], "caution": "The crystal's structure or ground state is in some doubt; see the notes after the results.", "structure": {"cell": {"a": 4.166, "c": 10.058}, "sites": [["La", "2g", 0, 0.5, 0.2428], ["Ni", "1a", 0, 0, 0], ["Ir", "1c", 0.5, 0.5, 0.5], ["Ir", "1d", 0, 0, 0.5], ["Ir", "2g", 0, 0.5, 0.869], ["Si", "1b", 0.5, 0.5, 0], ["Si", "2g", 0, 0.5, 0.6257]], "relaxed_in": "r²SCAN", "starting_structure": "a calculated one from the Alexandria database"}, "values": {"log_moment_slope_with_log_volume": 3.14, "hydrostatic_bulk_modulus_GPa": 176}, "ground_state": {"method": "r²SCAN", "program": "dft", "energy_above_hull_meV_per_atom": 54, "magnetic_order": "antiferromagnetic", "kind_of_order_is_decided_in_this_method": false}, "notes_on_the_results": {"notes": ["With 2% less and more volume (steps of 0.02 in ln V), and the shape and atoms relaxed, in the same magnetic order, the pressure changes by +3.68 and −3.36 GPa, which is a bulk modulus of 176 GPa. Each 1% of volume changes a by 0.33% and c by 0.34%.", "The integral of the spin density's size, which is 0.09 μB per atom, changes by −6.39% when squeezed and by +6.16% when stretched, so d ln m/d ln V is 3.14.", "The remaining notes are on the crystal's structure and ground state.", "The magnetic order is undecided, since the lowest states are too close to rank with confidence."]}, "run_times": {"this_property": ["r²SCAN relaxation in a fixed cell, 5 runs (20 atoms, 288 k-points, spin-polarised): from 56 s (2 steps) to 4.0 min (3 steps) on 16 vCPUs, summing to 12 min."]}}